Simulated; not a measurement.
{"series": "insertion in a surface bond, as the reaction changes (crystal: 4H-SiC; face: (000-1); cover of the other sites: H; at a surface C atom)", "what_changes": "the reaction", "about": "These values are gathered from the members' own records, and the series may have further members that aren't given here. A pair of members is compared in the methods that have both. The methods disagree on it if two put it in opposite orders, each by more than any stated margin, and it's otherwise too close to tell if one is within that margin. Signs are counted likewise. A percentage is null where the mean size is within the margin. Agreement between methods doesn't show that they're right.", "quantities": [{"quantity": "the barrier from the lowest earlier minimum on the surface to the saddle, in eV", "methods_and_checks": ["Plane-wave PAW DFT on slabs in the DFT code, with no zero-point terms. A learned potential proposed the structures, r²SCAN+rVV10 converged them, and any other method is a single point on those. This sort of step hasn't been checked against measurements. Where 17 of our saddles' energies from the gas were set against experiments, mostly for small molecules on silicon and metals, r²SCAN+rVV10 was off by 0.38 eV on average (70% of their mean size), and too low in 16. On the same structures the error was 0.30 eV (55%) in rev-vdW-DF2, 0.28 eV (51%) in RPBE. RPBE has no dispersion term, so can put a state that dispersion binds, as it does a large adsorbed molecule, far too high. The methods' agreement is therefore also counted without it. A value “on a cluster” is a hybrid's on the slab, corrected to the named method on a cluster that is cut from it, and so isn't independent of that hybrid's."], "members": [{"member": "AlCH₃(g) + H* → AlH(CH₃)*", "r²SCAN+rVV10": 1.6, "CCSD(T) on a cluster": 1.97, "HSE06-D3(BJ)": 1.87, "rev-vdW-DF2": 1.68, "RPBE": 1.89, "ωB97M-V": 2.09}, {"member": "SiCl₂(g) + H* → SiHCl₂*", "r²SCAN+rVV10": 1.69, "CCSD(T) on a cluster": 1.9, "HSE06-D3(BJ)": 1.79, "rev-vdW-DF2": 1.8, "RPBE": 2.09, "ωB97M-V on a cluster": 2.07}, {"member": "SiHCl(g) + H* → SiH₂Cl*", "r²SCAN+rVV10": 0.89, "CCSD(T) on a cluster": 1.1, "HSE06-D3(BJ)": 1.01, "rev-vdW-DF2": 0.98, "RPBE": 1.19, "ωB97M-V": 1.22}, {"member": "SiH₂(g) + H* → SiH₃*", "note": "Its own record lists a doubt.", "r²SCAN+rVV10": 0.43, "CCSD(T) on a cluster": 0.6, "HSE06-D3(BJ)": 0.53, "rev-vdW-DF2": 0.5, "RPBE": 0.62, "ωB97M-V": 0.68}], "agreement": {"margin": 0.03, "all methods but CCSD(T) on a cluster and RPBE and ωB97M-V on a cluster": {"on_each_member's_sign": {"agree": 4, "disagree": 0}, "on_each_pair's_order": {"agree": 5, "disagree": 1}}, "all methods": {"on_each_member's_sign": {"agree": 4, "disagree": 0}, "on_each_pair's_order": {"agree": 5, "disagree": 1}}, "HSE06-D3(BJ) against r²SCAN+rVV10": {"on_each_member's_sign": {"agree": 4, "disagree": 0}, "on_each_pair's_order": {"agree": 5, "disagree": 1}, "mean_difference": 0.148, "mean_absolute_difference_as_percent_of_the_mean_size": 12.8, "mean_absolute_difference_in_changes_between_members_as_percent_of_their_mean_size": 11.8}, "rev-vdW-DF2 against r²SCAN+rVV10": {"on_each_member's_sign": {"agree": 4, "disagree": 0}, "on_each_pair's_order": {"agree": 6, "disagree": 0}, "mean_difference": 0.0875, "mean_absolute_difference_as_percent_of_the_mean_size": 7.6, "mean_absolute_difference_in_changes_between_members_as_percent_of_their_mean_size": 2.9}, "ωB97M-V against r²SCAN+rVV10": {"on_each_member's_sign": {"agree": 3, "disagree": 0}, "on_each_pair's_order": {"agree": 3, "disagree": 0}, "mean_difference": 0.357, "mean_absolute_difference_as_percent_of_the_mean_size": 36.6, "mean_absolute_difference_in_changes_between_members_as_percent_of_their_mean_size": 20.5}, "CCSD(T) on a cluster against r²SCAN+rVV10": {"on_each_member's_sign": {"agree": 4, "disagree": 0}, "on_each_pair's_order": {"agree": 5, "disagree": 1}, "mean_difference": 0.24, "mean_absolute_difference_as_percent_of_the_mean_size": 20.8, "mean_absolute_difference_in_changes_between_members_as_percent_of_their_mean_size": 13.4}, "RPBE against r²SCAN+rVV10": {"on_each_member's_sign": {"agree": 4, "disagree": 0}, "on_each_pair's_order": {"agree": 6, "disagree": 0}, "mean_difference": 0.295, "mean_absolute_difference_as_percent_of_the_mean_size": 25.6, "mean_absolute_difference_in_changes_between_members_as_percent_of_their_mean_size": 14.3}}}, {"quantity": "the largest rise on the whole way from the reactants to the products, any desorption included, in eV", "methods_and_checks": ["Plane-wave PAW DFT on slabs in the DFT code, with no zero-point terms. A learned potential proposed the structures, r²SCAN+rVV10 converged them, and any other method is a single point on those. This sort of step hasn't been checked against measurements. Where 17 of our saddles' energies from the gas were set against experiments, mostly for small molecules on silicon and metals, r²SCAN+rVV10 was off by 0.38 eV on average (70% of their mean size), and too low in 16. On the same structures the error was 0.30 eV (55%) in rev-vdW-DF2, 0.28 eV (51%) in RPBE. RPBE has no dispersion term, so can put a state that dispersion binds, as it does a large adsorbed molecule, far too high. The methods' agreement is therefore also counted without it. A value “on a cluster” is a hybrid's on the slab, corrected to the named method on a cluster that is cut from it, and so isn't independent of that hybrid's."], "members": [{"member": "AlCH₃(g) + H* → AlH(CH₃)*", "r²SCAN+rVV10": 1.6, "CCSD(T) on a cluster": 1.97, "HSE06-D3(BJ)": 1.87, "rev-vdW-DF2": 1.68, "RPBE": 2.02, "ωB97M-V": 2.09}, {"member": "SiCl₂(g) + H* → SiHCl₂*", "r²SCAN+rVV10": 1.69, "CCSD(T) on a cluster": 1.9, "HSE06-D3(BJ)": 1.79, "rev-vdW-DF2": 1.8, "RPBE": 2.26, "ωB97M-V on a cluster": 2.07}, {"member": "SiHCl(g) + H* → SiH₂Cl*", "r²SCAN+rVV10": 0.89, "CCSD(T) on a cluster": 1.1, "HSE06-D3(BJ)": 1.01, "rev-vdW-DF2": 0.98, "RPBE": 1.27, "ωB97M-V": 1.22}, {"member": "SiH₂(g) + H* → SiH₃*", "note": "Its own record lists a doubt.", "r²SCAN+rVV10": 0.43, "CCSD(T) on a cluster": 0.6, "HSE06-D3(BJ)": 0.53, "rev-vdW-DF2": 0.5, "RPBE": 0.62, "ωB97M-V": 0.68}], "agreement": {"margin": 0.03, "all methods but CCSD(T) on a cluster and RPBE and ωB97M-V on a cluster": {"on_each_member's_sign": {"agree": 4, "disagree": 0}, "on_each_pair's_order": {"agree": 5, "disagree": 1}}, "all methods": {"on_each_member's_sign": {"agree": 4, "disagree": 0}, "on_each_pair's_order": {"agree": 5, "disagree": 1}}, "HSE06-D3(BJ) against r²SCAN+rVV10": {"on_each_member's_sign": {"agree": 4, "disagree": 0}, "on_each_pair's_order": {"agree": 5, "disagree": 1}, "mean_difference": 0.148, "mean_absolute_difference_as_percent_of_the_mean_size": 12.8, "mean_absolute_difference_in_changes_between_members_as_percent_of_their_mean_size": 11.8}, "rev-vdW-DF2 against r²SCAN+rVV10": {"on_each_member's_sign": {"agree": 4, "disagree": 0}, "on_each_pair's_order": {"agree": 6, "disagree": 0}, "mean_difference": 0.0875, "mean_absolute_difference_as_percent_of_the_mean_size": 7.6, "mean_absolute_difference_in_changes_between_members_as_percent_of_their_mean_size": 2.9}, "ωB97M-V against r²SCAN+rVV10": {"on_each_member's_sign": {"agree": 3, "disagree": 0}, "on_each_pair's_order": {"agree": 3, "disagree": 0}, "mean_difference": 0.357, "mean_absolute_difference_as_percent_of_the_mean_size": 36.6, "mean_absolute_difference_in_changes_between_members_as_percent_of_their_mean_size": 20.5}, "CCSD(T) on a cluster against r²SCAN+rVV10": {"on_each_member's_sign": {"agree": 4, "disagree": 0}, "on_each_pair's_order": {"agree": 5, "disagree": 1}, "mean_difference": 0.24, "mean_absolute_difference_as_percent_of_the_mean_size": 20.8, "mean_absolute_difference_in_changes_between_members_as_percent_of_their_mean_size": 13.4}, "RPBE against r²SCAN+rVV10": {"on_each_member's_sign": {"agree": 4, "disagree": 0}, "on_each_pair's_order": {"agree": 6, "disagree": 0}, "mean_difference": 0.39, "mean_absolute_difference_as_percent_of_the_mean_size": 33.8, "mean_absolute_difference_in_changes_between_members_as_percent_of_their_mean_size": 26.3}}}, {"quantity": "the saddle's energy from the gas, in eV", "methods_and_checks": ["Plane-wave PAW DFT on slabs in the DFT code, with no zero-point terms. A learned potential proposed the structures, r²SCAN+rVV10 converged them, and any other method is a single point on those. This sort of step hasn't been checked against measurements. Where 17 of our saddles' energies from the gas were set against experiments, mostly for small molecules on silicon and metals, r²SCAN+rVV10 was off by 0.38 eV on average (70% of their mean size), and too low in 16. On the same structures the error was 0.30 eV (55%) in rev-vdW-DF2, 0.28 eV (51%) in RPBE. RPBE has no dispersion term, so can put a state that dispersion binds, as it does a large adsorbed molecule, far too high. The methods' agreement is therefore also counted without it. A value “on a cluster” is a hybrid's on the slab, corrected to the named method on a cluster that is cut from it, and so isn't independent of that hybrid's."], "members": [{"member": "AlCH₃(g) + H* → AlH(CH₃)*", "r²SCAN+rVV10": 1.35, "CCSD(T) on a cluster": 1.69, "HSE06-D3(BJ)": 1.43, "rev-vdW-DF2": 1.43, "RPBE": 2.02, "ωB97M-V": 1.8}, {"member": "SiCl₂(g) + H* → SiHCl₂*", "r²SCAN+rVV10": 1.34, "CCSD(T) on a cluster": 1.47, "HSE06-D3(BJ)": 1.26, "rev-vdW-DF2": 1.45, "RPBE": 2.26, "ωB97M-V on a cluster": 1.64}, {"member": "SiHCl(g) + H* → SiH₂Cl*", "r²SCAN+rVV10": 0.48, "CCSD(T) on a cluster": 0.77, "HSE06-D3(BJ)": 0.47, "rev-vdW-DF2": 0.6, "RPBE": 1.27, "ωB97M-V": 0.89}, {"member": "SiH₂(g) + H* → SiH₃*", "note": "Its own record lists a doubt.", "r²SCAN+rVV10": -0.06, "CCSD(T) on a cluster": 0.26, "HSE06-D3(BJ)": -0.06, "rev-vdW-DF2": 0.02, "RPBE": 0.58, "ωB97M-V": 0.33}], "agreement": {"margin": 0.03, "all methods but CCSD(T) on a cluster and RPBE and ωB97M-V on a cluster": {"on_each_member's_sign": {"agree": 3, "disagree": 1}, "on_each_pair's_order": {"agree": 5, "disagree": 0, "too_close_to_tell": 1}}, "all methods": {"on_each_member's_sign": {"agree": 3, "disagree": 1}, "on_each_pair's_order": {"agree": 5, "disagree": 1}}, "HSE06-D3(BJ) against r²SCAN+rVV10": {"on_each_member's_sign": {"agree": 4, "disagree": 0}, "on_each_pair's_order": {"agree": 5, "disagree": 0, "too_close_to_tell": 1}, "mean_difference": -0.0025, "mean_absolute_difference_as_percent_of_the_mean_size": 5.3, "mean_absolute_difference_in_changes_between_members_as_percent_of_their_mean_size": 9.6}, "rev-vdW-DF2 against r²SCAN+rVV10": {"on_each_member's_sign": {"agree": 3, "disagree": 0, "too_close_to_tell": 1}, "on_each_pair's_order": {"agree": 5, "disagree": 0, "too_close_to_tell": 1}, "mean_difference": 0.0975, "mean_absolute_difference_as_percent_of_the_mean_size": 12.1, "mean_absolute_difference_in_changes_between_members_as_percent_of_their_mean_size": 2.9}, "ωB97M-V against r²SCAN+rVV10": {"on_each_member's_sign": {"agree": 2, "disagree": 1}, "on_each_pair's_order": {"agree": 3, "disagree": 0}, "mean_difference": 0.417, "mean_absolute_difference_as_percent_of_the_mean_size": 66.1, "mean_absolute_difference_in_changes_between_members_as_percent_of_their_mean_size": 4.3}, "CCSD(T) on a cluster against r²SCAN+rVV10": {"on_each_member's_sign": {"agree": 3, "disagree": 1}, "on_each_pair's_order": {"agree": 5, "disagree": 0, "too_close_to_tell": 1}, "mean_difference": 0.27, "mean_absolute_difference_as_percent_of_the_mean_size": 33.4, "mean_absolute_difference_in_changes_between_members_as_percent_of_their_mean_size": 13.0}, "RPBE against r²SCAN+rVV10": {"on_each_member's_sign": {"agree": 3, "disagree": 1}, "on_each_pair's_order": {"agree": 5, "disagree": 0, "too_close_to_tell": 1}, "mean_difference": 0.755, "mean_absolute_difference_as_percent_of_the_mean_size": 93.5, "mean_absolute_difference_in_changes_between_members_as_percent_of_their_mean_size": 18.9}}}, {"quantity": "the adsorption energy, in eV", "methods_and_checks": ["Plane-wave PAW DFT on slabs in the DFT code, with no zero-point terms. A learned potential proposed the structures, r²SCAN+rVV10 converged them, and any other method is a single point on those. This sort of step hasn't been checked against measurements. Where 17 of our saddles' energies from the gas were set against experiments, mostly for small molecules on silicon and metals, r²SCAN+rVV10 was off by 0.38 eV on average (70% of their mean size), and too low in 16. On the same structures the error was 0.30 eV (55%) in rev-vdW-DF2, 0.28 eV (51%) in RPBE. RPBE has no dispersion term, so can put a state that dispersion binds, as it does a large adsorbed molecule, far too high. The methods' agreement is therefore also counted without it. A value “on a cluster” is a hybrid's on the slab, corrected to the named method on a cluster that is cut from it, and so isn't independent of that hybrid's."], "members": [{"member": "AlCH₃(g) + H* → AlH(CH₃)*", "r²SCAN+rVV10": -0.26, "CCSD(T) on a cluster": -0.28, "HSE06-D3(BJ)": -0.44, "rev-vdW-DF2": -0.26, "RPBE": 0.12, "ωB97M-V": -0.29}, {"member": "SiCl₂(g) + H* → SiHCl₂*", "r²SCAN+rVV10": -0.35, "CCSD(T) on a cluster": -0.43, "HSE06-D3(BJ)": -0.53, "rev-vdW-DF2": -0.35, "RPBE": 0.17, "ωB97M-V on a cluster": -0.43}, {"member": "SiHCl(g) + H* → SiH₂Cl*", "r²SCAN+rVV10": -0.41, "CCSD(T) on a cluster": -0.32, "HSE06-D3(BJ)": -0.54, "rev-vdW-DF2": -0.39, "RPBE": 0.08, "ωB97M-V": -0.33}, {"member": "SiH₂(g) + H* → SiH₃*", "note": "Its own record lists a doubt.", "r²SCAN+rVV10": -0.49, "CCSD(T) on a cluster": -0.35, "HSE06-D3(BJ)": -0.59, "rev-vdW-DF2": -0.48, "RPBE": -0.04, "ωB97M-V": -0.35}], "agreement": {"margin": 0.03, "all methods but CCSD(T) on a cluster and RPBE and ωB97M-V on a cluster": {"on_each_member's_sign": {"agree": 4, "disagree": 0}, "on_each_pair's_order": {"agree": 4, "disagree": 0, "too_close_to_tell": 2}}, "all methods": {"on_each_member's_sign": {"agree": 1, "disagree": 3}, "on_each_pair's_order": {"agree": 2, "disagree": 3, "too_close_to_tell": 1}}, "HSE06-D3(BJ) against r²SCAN+rVV10": {"on_each_member's_sign": {"agree": 4, "disagree": 0}, "on_each_pair's_order": {"agree": 5, "disagree": 0, "too_close_to_tell": 1}, "mean_difference": -0.148, "mean_absolute_difference_as_percent_of_the_mean_size": 39.1, "mean_absolute_difference_in_changes_between_members_as_percent_of_their_mean_size": 38.7}, "rev-vdW-DF2 against r²SCAN+rVV10": {"on_each_member's_sign": {"agree": 4, "disagree": 0}, "on_each_pair's_order": {"agree": 6, "disagree": 0}, "mean_difference": 0.0075, "mean_absolute_difference_as_percent_of_the_mean_size": 2.0, "mean_absolute_difference_in_changes_between_members_as_percent_of_their_mean_size": 9.3}, "ωB97M-V against r²SCAN+rVV10": {"on_each_member's_sign": {"agree": 3, "disagree": 0}, "on_each_pair's_order": {"agree": 2, "disagree": 0, "too_close_to_tell": 1}, "mean_difference": 0.0633, "mean_absolute_difference_as_percent_of_the_mean_size": 21.6, "mean_absolute_difference_in_changes_between_members_as_percent_of_their_mean_size": 73.9}, "CCSD(T) on a cluster against r²SCAN+rVV10": {"on_each_member's_sign": {"agree": 4, "disagree": 0}, "on_each_pair's_order": {"agree": 3, "disagree": 2, "too_close_to_tell": 1}, "mean_difference": 0.0325, "mean_absolute_difference_as_percent_of_the_mean_size": 21.9, "mean_absolute_difference_in_changes_between_members_as_percent_of_their_mean_size": 102.7}, "RPBE against r²SCAN+rVV10": {"on_each_member's_sign": {"agree": 1, "disagree": 3}, "on_each_pair's_order": {"agree": 5, "disagree": 1}, "mean_difference": 0.46, "mean_absolute_difference_as_percent_of_the_mean_size": 121.9, "mean_absolute_difference_in_changes_between_members_as_percent_of_their_mean_size": 61.3}}}, {"quantity": "the reaction energy, in eV", "methods_and_checks": ["Plane-wave PAW DFT on slabs in the DFT code, with no zero-point terms. A learned potential proposed the structures, r²SCAN+rVV10 converged them, and any other method is a single point on those. This sort of step hasn't been checked against measurements. Where 17 of our saddles' energies from the gas were set against experiments, mostly for small molecules on silicon and metals, r²SCAN+rVV10 was off by 0.38 eV on average (70% of their mean size), and too low in 16. On the same structures the error was 0.30 eV (55%) in rev-vdW-DF2, 0.28 eV (51%) in RPBE. RPBE has no dispersion term, so can put a state that dispersion binds, as it does a large adsorbed molecule, far too high. The methods' agreement is therefore also counted without it. A value “on a cluster” is a hybrid's on the slab, corrected to the named method on a cluster that is cut from it, and so isn't independent of that hybrid's."], "members": [{"member": "AlCH₃(g) + H* → AlH(CH₃)*", "r²SCAN+rVV10": -1.88, "CCSD(T) on a cluster": -1.71, "HSE06-D3(BJ)": -1.87, "rev-vdW-DF2": -1.58, "RPBE": -1.05, "ωB97M-V": -1.69}, {"member": "SiCl₂(g) + H* → SiHCl₂*", "r²SCAN+rVV10": -2.08, "CCSD(T) on a cluster": -2.19, "HSE06-D3(BJ)": -2.25, "rev-vdW-DF2": -1.74, "RPBE": -0.9, "ωB97M-V on a cluster": -2.09}, {"member": "SiHCl(g) + H* → SiH₂Cl*", "r²SCAN+rVV10": -2.65, "CCSD(T) on a cluster": -2.55, "HSE06-D3(BJ)": -2.76, "rev-vdW-DF2": -2.34, "RPBE": -1.66, "ωB97M-V": -2.49}, {"member": "SiH₂(g) + H* → SiH₃*", "note": "Its own record lists a doubt.", "r²SCAN+rVV10": -3.01, "CCSD(T) on a cluster": -2.85, "HSE06-D3(BJ)": -3.08, "rev-vdW-DF2": -2.75, "RPBE": -2.21, "ωB97M-V": -2.82}], "agreement": {"margin": 0.03, "all methods but CCSD(T) on a cluster and RPBE and ωB97M-V on a cluster": {"on_each_member's_sign": {"agree": 4, "disagree": 0}, "on_each_pair's_order": {"agree": 6, "disagree": 0}}, "all methods": {"on_each_member's_sign": {"agree": 4, "disagree": 0}, "on_each_pair's_order": {"agree": 5, "disagree": 1}}, "HSE06-D3(BJ) against r²SCAN+rVV10": {"on_each_member's_sign": {"agree": 4, "disagree": 0}, "on_each_pair's_order": {"agree": 6, "disagree": 0}, "mean_difference": -0.085, "mean_absolute_difference_as_percent_of_the_mean_size": 3.7, "mean_absolute_difference_in_changes_between_members_as_percent_of_their_mean_size": 14.6}, "rev-vdW-DF2 against r²SCAN+rVV10": {"on_each_member's_sign": {"agree": 4, "disagree": 0}, "on_each_pair's_order": {"agree": 6, "disagree": 0}, "mean_difference": 0.302, "mean_absolute_difference_as_percent_of_the_mean_size": 12.6, "mean_absolute_difference_in_changes_between_members_as_percent_of_their_mean_size": 6.3}, "ωB97M-V against r²SCAN+rVV10": {"on_each_member's_sign": {"agree": 3, "disagree": 0}, "on_each_pair's_order": {"agree": 3, "disagree": 0}, "mean_difference": 0.18, "mean_absolute_difference_as_percent_of_the_mean_size": 7.2, "mean_absolute_difference_in_changes_between_members_as_percent_of_their_mean_size": 2.7}, "CCSD(T) on a cluster against r²SCAN+rVV10": {"on_each_member's_sign": {"agree": 4, "disagree": 0}, "on_each_pair's_order": {"agree": 6, "disagree": 0}, "mean_difference": 0.08, "mean_absolute_difference_as_percent_of_the_mean_size": 5.6, "mean_absolute_difference_in_changes_between_members_as_percent_of_their_mean_size": 22.7}, "RPBE against r²SCAN+rVV10": {"on_each_member's_sign": {"agree": 4, "disagree": 0}, "on_each_pair's_order": {"agree": 5, "disagree": 1}, "mean_difference": 0.95, "mean_absolute_difference_as_percent_of_the_mean_size": 39.5, "mean_absolute_difference_in_changes_between_members_as_percent_of_their_mean_size": 32.8}}}]}